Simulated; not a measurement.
{"material": "RuAl(110) on TaC(110) (rock salt structure)", "family": "metal films on conducting carbides and nitrides", "design": {"metal": "RuAl(110)", "substrate": "TaC(110)"}, "interface": "RuAl(110) on TaC(110) (rock salt structure)", "metal_structure": "caesium chloride", "model": "A clean film on a clean face, at 0 K. It is strained to a common cell with at least six of its atoms to a layer, and never to a smaller one or a multiple of that, even where the two lattices match, so it usually meets the face at many different sites. The work of adhesion is the work to part them, or twice the metal's surface energy if that is less. The contact angle follows from it by the Young–Dupré equation.", "method": "r²SCAN+rVV10 with PAW at 450 eV, in the DFT code. The learned potential PET-MAD searched for the face's reconstruction and the film's placing, and DFT relaxed the lowest that it found, with the ceramic's lower half held and the film's outer layers rigid. There is no dipole correction. Each material's crystal and surface energy, and an insulator's band edges, were calculated once beforehand, and aren't among this design's timed runs.", "check_against_measurements": {"summary": "The work of adhesion was compared with published wetting, mostly read at second hand (Samsonov 1980, Xiao 1996, Nicholas 1998, Frage 2002, and others). Nearly all is of liquid drops, whose works were divided by 0.78, the median ratio of the liquids' measured tensions to the calculated surface energies. Only six pairs on these crystals were scored, too few for a verdict. Changes between Ag, Cu, Co and Ni on TiN were 0.89 J/m² off, against 1.68 for predicting none. The one change of substrate was 2.7 J/m² off, against a single doubtful angle for Co on ZrN, so the least change is supported only for a change of metal. On TiN and TiC, Ag, Cu, Co and Sn came out 0.5 to 1.2 J/m² too high. Pairs that reacted in the laboratory or were disputed were left out, though some are allowed here, such as Co on TiC. The angle was not scored, and the height is unchecked. Those six are all on the rock salt structure. Two that were found later, Cu on Mo₂C and Ag on Ti₂SnC, were missed by 0.1 and 0.2 J/m². The second was calculated to wet fully, so its value is just twice silver's surface energy. The other structures are unchecked, as are films of Sb, Bi and compounds.", "properties": {"work of adhesion": {"bar": "missed, with an error in a change of 1.30 J/m² where at most 0.45 was allowed, on 4 independent changes where 8 were needed", "least_change_taken_as_resolved": "1.5 J/m²"}}}, "warnings": ["The film is perfectly ordered, and none of its elements is let gather at a face. Its contact angle is only formal."], "work_of_adhesion_J_per_m2": 4.22, "work_to_part_J_per_m2": 4.22, "work_to_part_before_sides_relax_J_per_m2": 4.84, "work_to_part_by_PET_MAD_J_per_m2": 3.93, "given_back_as_sides_relax_J_per_m2": {"film": 0.43, "ceramic": 0.18}, "contact_angle_degrees": 56, "metal_surface_energy_J_per_m2": 2.7, "ceramic_surface_energy_mean_of_both_faces_J_per_m2": 3.75, "first_layer_above_highest_ceramic_atom_angstrom": 1.89, "first_layer_to_nearest_ceramic_atom": {"Al–C": {"least_angstrom": 2.13, "mean_angstrom": 2.63, "film_atoms": 8, "film_atoms_near_the_least": 3, "near_means_within_angstrom": 0.35}, "Al–Ta": {"least_angstrom": 2.58, "mean_angstrom": 2.81, "film_atoms": 8, "film_atoms_near_the_least": 7, "near_means_within_angstrom": 0.35}, "Ru–C": {"least_angstrom": 2.02, "mean_angstrom": 2.43, "film_atoms": 8, "film_atoms_near_the_least": 5, "near_means_within_angstrom": 0.35}, "Ru–Ta": {"least_angstrom": 2.49, "mean_angstrom": 2.68, "film_atoms": 8, "film_atoms_near_the_least": 7, "near_means_within_angstrom": 0.35}}, "in_the_top_angstrom_of_a_cell_of_the_bare_face": "1 C and 1 Ta", "area_angstrom2": 98.2, "film_principal_strains": [0.0375, -0.056], "angle_as_laid_between_film_shortest_in_plane_bond_and_face_shortest_repeat_degrees": 25.2, "k_mesh": [3, 3, 1], "crystals": ["RuAl is indexed in Pm-3m, with a = 2.977 Å, as DFT relaxed it. It started from the Crystallography Open Database's entry 1527371, which PET-MAD relaxed first."], "structure_relaxed_by_PET_MAD": {"cell_angstrom": [[3.15, 8.909, 0.0], [-9.449, 4.454, 0.0], [0.0, 0.0, 27.374]], "elements": ["C", "C", "C", "C", "C", "C", "C", "Ta", "Ta", "Ta", "Ta", "Ta", "Ta", "Ta", "C", "C", "C", "C", "C", "C", "C", "Ta", "Ta", "Ta", "Ta", "Ta", "Ta", "Ta", "C", "C", "C", "C", "C", "C", "C", "Ta", "Ta", "Ta", "Ta", "Ta", "Ta", "Ta", "C", "C", "C", "C", "C", "C", "C", "Ta", "Ta", "Ta", "Ta", "Ta", "Ta", "Ta", "C", "C", "C", "C", "C", "C", "C", "Ta", "Ta", "Ta", "Ta", "Ta", "Ta", "Ta", "C", "C", "C", "C", "C", "C", "C", "Ta", "Ta", "Ta", "Ta", "Ta", "Ta", "Ta", "Al", "Al", "Al", "Al", "Al", "Al", "Al", "Al", "Ru", "Ru", "Ru", "Ru", "Ru", "Ru", "Ru", "Ru", "Al", "Al", "Al", "Al", "Al", "Al", "Al", "Al", "Ru", "Ru", "Ru", "Ru", "Ru", "Ru", "Ru", "Ru", "Al", "Al", "Al", "Al", "Al", "Al", "Al", "Al", "Ru", "Ru", "Ru", "Ru", "Ru", "Ru", "Ru", "Ru", "Al", "Al", "Al", "Al", "Al", "Al", "Al", "Al", "Ru", "Ru", "Ru", "Ru", "Ru", "Ru", "Ru", "Ru"], "positions_angstrom": [[-6.299, 6.683, 5.5], [-6.299, 11.137, 5.5], [-3.149, 6.683, 5.5], [-3.149, 11.137, 5.5], [0.0, 2.229, 5.5], [0.0, 6.683, 5.5], [-3.149, 2.229, 5.5], [-6.299, 4.456, 5.688], [-6.299, 8.911, 5.688], [-3.149, 4.456, 5.688], [-3.149, 8.911, 5.688], [0.0, 0.002, 5.688], [0.0, 4.456, 5.688], [0.0, 8.911, 5.688], [-4.724, 4.456, 7.068], [-4.724, 8.91, 7.068], [-1.574, 4.456, 7.068], [-1.574, 8.91, 7.068], [-7.874, 4.456, 7.068], [1.575, 4.456, 7.068], [1.575, 8.91, 7.068], [-4.724, 6.683, 6.974], [-4.724, 11.138, 6.974], [-1.574, 6.683, 6.974], [-4.724, 2.229, 6.974], [-7.874, 6.683, 6.974], [1.575, 6.683, 6.974], [-1.574, 2.229, 6.974], [-6.299, 6.681, 8.652], [-6.299, 11.136, 8.652], [-3.15, 6.681, 8.652], [-3.15, 11.136, 8.652], [0.0, 2.227, 8.652], [-0.0, 6.681, 8.652], [-3.15, 2.227, 8.652], [-6.299, 4.454, 8.652], [-6.299, 8.908, 8.652], [-3.15, 4.454, 8.652], [-3.15, 8.908, 8.652], [0.0, 0.0, 8.652], [0.0, 4.454, 8.652], [0.0, 8.908, 8.652], [-4.74, 4.455, 10.21], [-4.71, 8.909, 10.255], [-1.577, 4.456, 10.23], [-1.566, 8.905, 10.287], [-7.89, 4.459, 10.257], [1.59, 4.458, 10.211], [1.565, 8.917, 10.286], [-4.723, 6.691, 10.205], [-4.724, 11.14, 10.22], [-1.572, 6.692, 10.196], [-4.718, 2.21, 10.192], [-7.874, 6.677, 10.208], [1.569, 6.705, 10.195], [-1.578, 2.221, 10.196], [-6.3, 6.683, 11.784], [-6.307, 11.148, 11.776], [-3.155, 6.68, 11.821], [-3.146, 11.126, 11.777], [0.003, 2.233, 11.824], [-0.007, 6.69, 11.774], [-3.147, 2.224, 11.773], [-6.319, 4.445, 11.848], [-6.283, 8.921, 11.845], [-3.224, 4.462, 11.824], [-3.122, 8.894, 11.889], [-0.028, 0.023, 11.89], [0.068, 4.452, 11.821], [0.002, 8.91, 11.995], [-4.667, 4.447, 13.416], [-4.817, 8.906, 13.468], [-1.577, 4.457, 13.301], [-1.62, 8.874, 13.687], [-7.784, 4.464, 13.465], [1.511, 4.468, 13.416], [1.605, 8.948, 13.696], [-4.782, 6.702, 13.258], [-4.729, 11.14, 13.22], [-1.565, 6.552, 13.236], [-4.754, 2.241, 13.19], [-7.817, 6.674, 13.262], [1.599, 6.671, 13.191], [-1.59, 2.363, 13.236], [-4.729, 11.139, 15.791], [-5.125, 13.906, 15.513], [-9.455, 13.363, 15.187], [-5.556, 16.731, 15.569], [-9.777, 16.144, 15.602], [-5.981, 19.496, 15.602], [-0.752, 14.456, 15.568], [-1.185, 17.278, 15.513], [-2.341, 10.061, 15.416], [-2.884, 12.857, 14.928], [-7.117, 12.215, 15.417], [-3.155, 15.591, 15.556], [-7.426, 14.895, 15.521], [-3.427, 18.328, 14.936], [-7.879, 17.82, 15.381], [-8.335, 20.741, 15.521], [-2.56, 11.439, 17.607], [-2.954, 14.184, 17.611], [-7.281, 13.619, 17.684], [-3.36, 17.002, 17.607], [-7.69, 16.413, 17.622], [-3.752, 19.746, 17.608], [-8.072, 19.226, 17.622], [-8.482, 22.021, 17.683], [-1.379, 18.625, 17.661], [-4.934, 12.56, 17.662], [-6.11, 20.92, 17.605], [-5.327, 15.318, 17.66], [-9.652, 14.719, 17.603], [-5.718, 18.102, 17.619], [-10.042, 17.538, 17.618], [-0.987, 15.866, 17.66], [-4.731, 11.137, 19.769], [-5.125, 13.921, 19.769], [-9.456, 13.364, 19.769], [-5.519, 16.705, 19.769], [-9.849, 16.148, 19.769], [-5.912, 19.489, 19.769], [-0.794, 14.478, 19.769], [-1.188, 17.262, 19.769], [-2.369, 10.024, 19.769], [-2.763, 12.808, 19.769], [-7.094, 12.251, 19.769], [-3.156, 15.591, 19.769], [-7.487, 15.035, 19.769], [-3.55, 18.375, 19.769], [-7.881, 17.818, 19.769], [-8.275, 20.602, 19.769], [-2.566, 11.416, 21.874], [-2.96, 14.2, 21.874], [-7.29, 13.643, 21.874], [-3.353, 16.983, 21.874], [-7.684, 16.427, 21.874], [-3.747, 19.767, 21.874], [-8.078, 19.21, 21.874], [-8.471, 21.994, 21.874], [-1.385, 18.654, 21.874], [-4.928, 12.529, 21.874], [-6.109, 20.881, 21.874], [-5.322, 15.313, 21.874], [-9.652, 14.756, 21.874], [-5.716, 18.097, 21.874], [-10.046, 17.54, 21.874], [-0.991, 15.87, 21.874]]}, "structure_relaxed_by_DFT": {"cell_angstrom": [[3.15, 8.909, 0.0], [-9.449, 4.454, 0.0], [0.0, 0.0, 27.374]], "elements": ["C", "C", "C", "C", "C", "C", "C", "Ta", "Ta", "Ta", "Ta", "Ta", "Ta", "Ta", "C", "C", "C", "C", "C", "C", "C", "Ta", "Ta", "Ta", "Ta", "Ta", "Ta", "Ta", "C", "C", "C", "C", "C", "C", "C", "Ta", "Ta", "Ta", "Ta", "Ta", "Ta", "Ta", "C", "C", "C", "C", "C", "C", "C", "Ta", "Ta", "Ta", "Ta", "Ta", "Ta", "Ta", "C", "C", "C", "C", "C", "C", "C", "Ta", "Ta", "Ta", "Ta", "Ta", "Ta", "Ta", "C", "C", "C", "C", "C", "C", "C", "Ta", "Ta", "Ta", "Ta", "Ta", "Ta", "Ta", "Al", "Al", "Al", "Al", "Al", "Al", "Al", "Al", "Ru", "Ru", "Ru", "Ru", "Ru", "Ru", "Ru", "Ru", "Al", "Al", "Al", "Al", "Al", "Al", "Al", "Al", "Ru", "Ru", "Ru", "Ru", "Ru", "Ru", "Ru", "Ru", "Al", "Al", "Al", "Al", "Al", "Al", "Al", "Al", "Ru", "Ru", "Ru", "Ru", "Ru", "Ru", "Ru", "Ru", "Al", "Al", "Al", "Al", "Al", "Al", "Al", "Al", "Ru", "Ru", "Ru", "Ru", "Ru", "Ru", "Ru", "Ru"], "positions_angstrom": [[-6.299, 6.683, 5.5], [-6.299, 11.137, 5.5], [-3.149, 6.683, 5.5], [-3.149, 11.137, 5.5], [0.0, 2.229, 5.5], [0.0, 6.683, 5.5], [-3.149, 2.229, 5.5], [-6.299, 4.456, 5.688], [-6.299, 8.911, 5.688], [-3.149, 4.456, 5.688], [-3.149, 8.911, 5.688], [0.0, 0.002, 5.688], [0.0, 4.456, 5.688], [0.0, 8.911, 5.688], [-4.724, 4.456, 7.068], [-4.724, 8.91, 7.068], [-1.574, 4.456, 7.068], [-1.574, 8.91, 7.068], [-7.874, 4.456, 7.068], [1.575, 4.456, 7.068], [1.575, 8.91, 7.068], [-4.724, 6.683, 6.974], [-4.724, 11.138, 6.974], [-1.574, 6.683, 6.974], [-4.724, 2.229, 6.974], [-7.874, 6.683, 6.974], [1.575, 6.683, 6.974], [-1.574, 2.229, 6.974], [-6.299, 6.681, 8.652], [-6.299, 11.136, 8.652], [-3.15, 6.681, 8.652], [-3.15, 11.136, 8.652], [0.0, 2.227, 8.652], [0.0, 6.681, 8.652], [-3.15, 2.227, 8.652], [-6.299, 4.454, 8.652], [-6.299, 8.908, 8.652], [-3.15, 4.454, 8.652], [-3.15, 8.908, 8.652], [0.0, 0.0, 8.652], [0.0, 4.454, 8.652], [0.0, 8.908, 8.652], [-4.733, 4.457, 10.216], [-4.708, 8.914, 10.233], [-1.575, 4.455, 10.235], [-1.569, 8.901, 10.257], [-7.889, 4.455, 10.234], [1.584, 4.456, 10.215], [1.572, 8.918, 10.26], [-4.734, 6.699, 10.259], [-4.725, 11.139, 10.27], [-1.576, 6.696, 10.254], [-4.725, 2.211, 10.239], [-7.866, 6.671, 10.259], [1.575, 6.701, 10.24], [-1.574, 2.215, 10.255], [-6.299, 6.681, 11.783], [-6.309, 11.135, 11.796], [-3.137, 6.686, 11.824], [-3.14, 11.137, 11.795], [-0.012, 2.222, 11.826], [-0.002, 6.684, 11.785], [-3.147, 2.226, 11.787], [-6.322, 4.451, 11.857], [-6.276, 8.911, 11.851], [-3.204, 4.473, 11.826], [-3.105, 8.908, 11.865], [-0.039, 0.0, 11.872], [0.052, 4.436, 11.823], [0.003, 8.909, 11.938], [-4.696, 4.466, 13.397], [-4.824, 8.889, 13.464], [-1.573, 4.455, 13.324], [-1.579, 8.915, 13.583], [-7.771, 4.475, 13.471], [1.547, 4.443, 13.397], [1.572, 8.9, 13.581], [-4.764, 6.72, 13.244], [-4.723, 11.13, 13.229], [-1.55, 6.576, 13.282], [-4.738, 2.25, 13.22], [-7.832, 6.652, 13.246], [1.586, 6.654, 13.22], [-1.6, 2.334, 13.284], [-4.735, 11.14, 15.81], [-5.096, 13.904, 15.488], [-9.456, 13.368, 15.181], [-5.55, 16.725, 15.588], [-9.789, 16.132, 15.63], [-5.973, 19.511, 15.63], [-0.768, 14.462, 15.589], [-1.223, 17.287, 15.486], [-2.36, 10.009, 15.421], [-2.777, 12.842, 15.058], [-7.103, 12.274, 15.417], [-3.158, 15.593, 15.6], [-7.418, 14.94, 15.605], [-3.554, 18.345, 15.082], [-7.881, 17.823, 15.347], [-8.348, 20.706, 15.597], [-2.565, 11.437, 17.592], [-2.945, 14.166, 17.634], [-7.282, 13.613, 17.712], [-3.367, 17.022, 17.635], [-7.686, 16.423, 17.638], [-3.749, 19.751, 17.591], [-8.076, 19.222, 17.635], [-8.48, 22.029, 17.711], [-1.369, 18.616, 17.671], [-4.944, 12.572, 17.671], [-6.113, 20.929, 17.616], [-5.309, 15.316, 17.652], [-9.649, 14.714, 17.616], [-5.73, 18.105, 17.648], [-10.031, 17.538, 17.648], [-1.003, 15.872, 17.651], [-4.731, 11.14, 19.767], [-5.125, 13.924, 19.767], [-9.455, 13.367, 19.767], [-5.518, 16.708, 19.767], [-9.849, 16.151, 19.767], [-5.912, 19.491, 19.767], [-0.794, 14.48, 19.767], [-1.188, 17.264, 19.767], [-2.369, 10.026, 19.767], [-2.762, 12.81, 19.767], [-7.093, 12.253, 19.767], [-3.156, 15.594, 19.767], [-7.487, 15.037, 19.767], [-3.55, 18.378, 19.767], [-7.881, 17.821, 19.767], [-8.274, 20.605, 19.767], [-2.566, 11.418, 21.872], [-2.959, 14.202, 21.872], [-7.29, 13.645, 21.872], [-3.353, 16.986, 21.872], [-7.684, 16.429, 21.872], [-3.747, 19.77, 21.872], [-8.077, 19.213, 21.872], [-8.471, 21.997, 21.872], [-1.384, 18.656, 21.872], [-4.928, 12.532, 21.872], [-6.109, 20.883, 21.872], [-5.322, 15.316, 21.872], [-9.652, 14.759, 21.872], [-5.715, 18.099, 21.872], [-10.046, 17.543, 21.872], [-0.991, 15.872, 21.872]]}, "run_times": ["search of a film's placings with PET-MAD (148 atoms): 104 s on 16 vCPUs (AMD EPYC).", "r²SCAN+rVV10 relaxation of a slab, 5 runs (64 to 148 atoms): 54 to 944 s each on 16 vCPUs (AMD EPYC, Intel Xeon)."]}